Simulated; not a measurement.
{"formula": "InSnSb", "space_group": "P6_3mc", "property": "relaxed structure and formation energy", "method": {"name": "r²SCAN+rVV10", "program": "dft"}, "notes": ["A learned potential took the relaxation's first steps, and DFT finished it. No distortion of lower symmetry was looked for, except any that an order of spins or orbitals brings, so the crystal may be unstable against one.", "The values with spin–orbit coupling rest on a further run, with no atom moved. All the others leave it out.", "The hull is built from a list of measured and predicted phases of these elements, in the same method. Most of those were relaxed by a learned potential and then loosely by DFT, which in a few left the potential's cell as it was.", "The states at the Fermi level are averaged over about 0.1 eV.", "The formation energy is relative to fcc In, grey Sn and rhombohedral Sb.", "Our list of phases has no other structure of this formula, so none was compared."], "structure": {"cell": {"a": 4.259, "c": 11.133}, "sites": [["In", "2b", "1/3", "2/3", 0], ["Sn", "2b", "1/3", "2/3", 0.3216], ["Sb", "2a", 0, 0, 0.1685]], "relaxed_in": "r²SCAN+rVV10", "before_relaxation": {"source": "a calculated one from the Alexandria database", "space_group": "P6_3mc", "cell": {"a": 4.346, "c": 11.354}, "sites": [["In", "2b", "1/3", "2/3", 0], ["Sn", "2b", "1/3", "2/3", 0.3167], ["Sb", "2a", 0, 0, 0.1703]]}}, "values": {"formation_energy_eV_per_atom": -0.009, "energy_above_hull_meV_per_atom": 125, "cohesive_energy_eV_per_atom": 2.98, "band_gap_eV": 0.0, "states_at_fermi_level_per_eV_per_atom": 0.36, "unenhanced_sommerfeld_coefficient_mJ_per_K2_per_mol_of_atoms": 0.84, "density_g_per_cm3": 6.75, "volume_Å3_per_atom": 29.15, "magnetic_order": "none", "formation_energy_with_spin_orbit_eV_per_atom": -0.008, "band_gap_with_spin_orbit_eV": 0.0, "states_at_fermi_level_with_spin_orbit_per_eV_per_atom": 0.37, "dimensions_of_bonding": 3, "is_polar": true, "nearest_neighbours_Å": {"Sn–Sb": 2.99, "In–Sb": 3.09}, "neighbours": {"In": "3 Sb at 3.09 Å and 3 Sn at 3.16 Å", "Sn": "3 Sb at 2.99 Å and 3 In at 3.16 Å", "Sb": "3 Sn at 2.99 Å and 3 In at 3.09 Å"}, "lowest_mixture_of_other_formulas": [{"formula": "InSb", "space_group": "F-43m", "share_of_atoms": 0.667, "formation_energy_eV_per_atom": -0.201, "structure_is_from": "the Materials Project"}, {"formula": "Sn", "share_of_atoms": 0.333}], "energy_above_that_mixture_meV_per_atom": 125}, "notes_on_the_results": {"notes": ["No moments survive from a start with parallel spins."], "on_the_method": {"known_error": "On compounds with a large volume per atom in our tests, it missed measured formation enthalpies by 0.06 eV per atom and volumes by 1.7% on average. Its competing phases and elements may have used any of our builds. Put on one zero, their energies agreed within 0.13 meV per atom in nine of ten, but about one magnetic run in fifty ended in another state."}}, "run_times": {"relaxation_and_ground_state": ["The learned potential PET-MAD, first guess at the structure, which DFT may not use (6 atoms): 11 s on 4 vCPUs (AMD EPYC).", "r²SCAN+rVV10 single point, 4 runs (6 atoms): from 8 s (256 k-points, light settings) to 13 s (720 k-points) on 4 vCPUs (AMD EPYC), summing to 44 s.", "r²SCAN+rVV10 relaxation (6 atoms, 324 k-points, 6 steps): 9 s on 16 vCPUs (AMD EPYC).", "r²SCAN+rVV10 single point with band energies (6 atoms, 324 k-points, bands at 128 k-points): 10 s on 16 vCPUs (AMD EPYC).", "r²SCAN+rVV10 single point with density of states (6 atoms, 147 k-points, 1,176-point k-mesh for the density of states): 15 s on 4 vCPUs (AMD EPYC).", "r²SCAN+rVV10+SOC single point with density of states (6 atoms, 147 k-points, 1,176-point k-mesh for the density of states): 16 s on 16 vCPUs (AMD EPYC).", "Together these used 14 vCPU-minutes."]}}